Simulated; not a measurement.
{"formula": "Ca5Si3", "space_group": "I4/mcm", "property": "surface energy and work function", "of": {"face": "(1 1 2)", "termination": "half a plane of Ca, with Ca at 0.61 Å beneath it as cut"}, "method": {"name": "r²SCAN on a slab", "program": "dft", "known_error": "In our r²SCAN tests, work functions were 0.2 eV too low on average and up to 0.7 (37 faces of 16 crystals), and five elements' mean surface energies within 21% of measurement; compounds' are untested."}, "notes": ["The surface stress is rough: in our test on one face of a metal, it went from 0.8 to 1.9 N/m with the mesh and the thickness.", "The cut leaves half of one plane on each side, and a face that ends in a whole plane can have very different values.", "The cut breaks 16.2 Ca–Si (3.04 to 3.69 Å) and 12.1 Ca–Ca (3.47 to 3.91 Å) bonds per nm², for the two new faces together.", "The slab is bare and stoichiometric. A learned potential (PET-OMat) chose its cut and starting positions, from which r²SCAN relaxed it. A reconstruction may have been missed, and no other thickness was tried."], "structure": {"cell": {"a": 7.644, "c": 14.757}, "sites": [["Ca", "4c", 0, 0, 0], ["Ca", "16l", 0.181, 0.681, 0.1391], ["Si", "4a", 0, 0, 0.25], ["Si", "8h", 0.3879, 0.8879, 0]], "relaxed_in": "r²SCAN", "starting_structure": "a measured one from the Crystallography Open Database", "slab": {"atoms": 48, "thickness_A": 13.1, "surface_cell": {"a": 9.15, "b": 10.81, "gamma": 90.0}}}, "values": {"surface_energy_J_per_m2": 0.78, "work_function_eV": 2.26, "tensile_surface_stress_averaged_over_directions_N_per_m": 0.7, "outer_atoms_move_out_from_slab_middle_A": {"Ca": -0.29}}, "ground_state": {"method": "r²SCAN", "program": "dft", "energy_above_hull_meV_per_atom": 0, "magnetic_order": "none"}, "notes_on_the_results": {"notes": ["Another cut of this face gives 0.81 J/m², as the mean of its two sides."]}, "run_times": {"this_property": ["The learned potential PET-OMat, first guess at the structure, which DFT may not use (16 atoms): 9 s on 4 vCPUs (AMD EPYC).", "The learned potential PET-OMat, screening and relaxations of candidate slabs, 3 runs (at most 112 atoms): from 57 s (1 face) to 5.7 min (14 faces) on 16 vCPUs (AMD EPYC), summing to 7.9 min.", "r²SCAN relaxation in a fixed cell, 6 runs (cell with vacuum): from 20 s (32 atoms, 25 k-points, 4 steps) to 2.1 min (32 atoms, 20 k-points, 10 steps) on 16 vCPUs (AMD EPYC), summing to 6.9 min.", "r²SCAN single point, 10 runs: from 26 s (16 atoms, 576 k-points) to 85 s (32 atoms, 240 k-points) on 16 vCPUs (AMD EPYC), summing to 9.2 min.", "Together these used 6.4 vCPU-hours.", "These runs were for 6 cuts of its faces together."]}}